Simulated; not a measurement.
{"formula": "Ba2Fe2O5", "space_group": "P4/mmm", "property": "band gap and magnetic moments under pressure", "method": {"name": "r²SCAN+U (U = 2.5 eV on Fe), from cells of slightly less and more volume with the shape and atoms relaxed, at 0 K", "program": "dft", "known_error": "In our tests of r²SCAN on nine mostly stiff crystals without moments, the gap's dE/d ln V was on average 1.0 eV from the measured one and its dE/dP 7 meV per GPa, though a soft crystal's error per GPa can be many times that, and those tests say nothing of a magnet's slopes."}, "notes": ["The remaining notes are on the crystal's structure and ground state.", "In our tests on oxides, the gap in r²SCAN with a U missed measured ones by 0.5 eV on average, and was about as often too wide as too narrow.", "r²SCAN+U can choose the wrong magnetic order, or give one to a crystal that really has none."], "caution": "Some of these results are doubtful; see the notes after them.", "values": {"gap_slope_with_pressure_meV_per_GPa": null, "gap_slope_with_log_volume_eV": null, "least_direct_gap_slope_with_log_volume_eV": -1.37, "log_moment_slope_with_log_volume": 0.12, "hydrostatic_bulk_modulus_GPa": 125}, "structure": {"cell": {"a": 3.983, "c": 8.133}, "sites": [["Ba", "1a", 0, 0, 0], ["Ba", "1b", 0, 0, 0.5], ["Fe", "2h", 0.5, 0.5, 0.2322], ["O", "1c", 0.5, 0.5, 0], ["O", "4i", 0, 0.5, 0.2706]], "relaxed_in": "r²SCAN+U (U = 2.5 eV on Fe)", "starting_structure": "a calculated one from the Materials Project"}, "ground_state": {"method": "r²SCAN+U", "program": "dft", "energy_above_hull_meV_per_atom": 44, "band_gap_eV": 1.51, "magnetic_order": "antiferromagnetic"}, "notes_on_the_results": {"notes": ["With 2% less and more volume (steps of 0.02 in ln V), and the shape and atoms relaxed, in the same magnetic order, the pressure changes by +2.60 and −2.39 GPa, which is a bulk modulus of 125 GPa. Each 1% of volume changes a by 0.29% and c by 0.42%.", "The r²SCAN+U gap changes by −16 meV when squeezed and by −27 meV when stretched. Those make no single slope, as the top of the valence bands moves to another k-point when squeezed. The squeezed side alone gives a dE/d ln V of 0.78 eV and the stretched side −1.37, and neither counts as a result.", "The least direct gap changes by +27 meV when squeezed and by −28 meV when stretched, so its dE/d ln V is −1.37 eV and its dE/dP is 11.0 meV per GPa.", "The integral of the spin density's size, which is 0.96 μB per atom, changes by −0.24% when squeezed and by +0.23% when stretched, so d ln m/d ln V is 0.12.", "The remaining notes are on the crystal's structure and ground state.", "The crystal lies 44 meV per atom above another structure of this formula, one from the Materials Project in space group P2_1/c."]}, "run_times": {"this_property": ["r²SCAN+U relaxation in a fixed cell, 5 runs (18 atoms, 150 k-points, spin-polarised): from 10 s (1 step) to 19 s (2 steps) on 16 vCPUs (AMD EPYC), summing to 69 s.", "r²SCAN+U single point with band energies, 3 runs (18 atoms, 150 k-points, spin-polarised): from 12 s (bands at 28 k-points) to 13 s (bands at 27 k-points) on 16 vCPUs, summing to 37 s.", "Together these used 28 vCPU-minutes."]}}